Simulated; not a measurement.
{"formula": "Sr2InGa", "space_group": "P4/mmm", "property": "magnetic moments under pressure", "method": {"name": "r²SCAN, from cells of slightly less and more volume with the shape and atoms relaxed, at 0 K", "program": "dft", "known_error": "In our tests of r²SCAN on three strongly magnetic metals, the net moment's fall with pressure was within 12% of the measured one in two of them, but three times too small in YFe₂, and in 29 crystals whose d ln m/d ln V was 1 or more, another meta-GGA found no magnetic order in half, and typically differed by a factor of two in the rest."}, "caution": "The crystal's structure or ground state is in some doubt; see the notes after the results.", "values": {"log_moment_slope_with_log_volume": 8.14, "hydrostatic_bulk_modulus_GPa": 27.2}, "structure": {"cell": {"a": 3.971, "c": 7.992}, "sites": [["Sr", "2g", 0, 0, 0.2623], ["In", "1c", 0.5, 0.5, 0], ["Ga", "1d", 0.5, 0.5, 0.5]], "relaxed_in": "r²SCAN", "starting_structure": "a calculated one from the Alexandria database"}, "ground_state": {"method": "r²SCAN", "program": "dft", "energy_above_hull_meV_per_atom": 68, "magnetic_order": "antiferromagnetic"}, "notes_on_the_results": {"notes": ["With 2% less and more volume (steps of 0.02 in ln V), and the shape and atoms relaxed, in the same magnetic order, the pressure changes by +0.57 and −0.52 GPa, which is a bulk modulus of 27.2 GPa. Each 1% of volume changes a by 0.34% and c by 0.32%.", "The integral of the spin density's size, which is 0.27 μB per atom, changes by −18.14% when squeezed and by +14.44% when stretched, so d ln m/d ln V is 8.14.", "The remaining notes are on the crystal's structure and ground state.", "Only some starts reach its moments, and DFT often gives such a metal moments that the real one lacks, so this one's may not be real."]}, "run_times": {"this_property": ["r²SCAN relaxation in a fixed cell, 5 runs (8 atoms, 392 k-points, spin-polarised): from 13 s (1 step) to 30 s (3 steps) on 16 vCPUs (Intel Xeon), summing to 1.7 min."]}}